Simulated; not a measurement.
{"formula": "Ba2ZnSi", "space_group": "P2_1/m", "property": "relaxed structure and formation energy", "method": {"name": "r²SCAN", "program": "dft", "known_error": "On alloys and other crystals with few anions or none in our tests, it missed measured formation enthalpies by 0.05 eV per atom and volumes by 1.5% on average. Its competing phases and elements may have used any of our builds. Put on one zero, their energies agreed within 0.13 meV per atom in nine of ten, but about one magnetic run in fifty ended in another state."}, "notes": ["A learned potential took the relaxation's first steps, and DFT finished it. No distortion of lower symmetry was looked for, except any that an order of spins or orbitals brings, so the crystal may be unstable against one.", "The hull is built from a list of measured and predicted phases of these elements, in the same method. Most of those were relaxed by a learned potential and then loosely by DFT, which in a few left the potential's cell as it was.", "The states at the Fermi level are averaged over about 0.1 eV.", "A label such as Ba1 counts that element's sites, in the structure's order.", "The formation energy is relative to bcc Ba, hcp Zn and diamond Si."], "structure": {"cell": {"a": 6.979, "b": 4.45, "c": 9.382, "beta": 110.03}, "sites": [["Ba", "2e", 0.2098, 0.25, 0.4217], ["Ba", "2e", 0.2255, 0.25, 0.935], ["Zn", "2e", 0.5894, 0.25, 0.7691], ["Si", "2e", 0.6221, 0.25, 0.2837]], "relaxed_in": "r²SCAN", "before_relaxation": {"source": "a calculated one from the Alexandria database", "space_group": "P2_1/m", "cell": {"a": 6.959, "b": 4.483, "c": 9.437, "beta": 110.36}, "sites": [["Ba", "2e", 0.2076, 0.25, 0.4214], ["Ba", "2e", 0.2237, 0.25, 0.9339], ["Zn", "2e", 0.5886, 0.25, 0.7686], ["Si", "2e", 0.6244, 0.25, 0.2835]]}}, "values": {"formation_energy_eV_per_atom": -0.344, "energy_above_hull_meV_per_atom": 60, "cohesive_energy_eV_per_atom": 2.9, "band_gap_eV": 0.0, "states_at_fermi_level_per_eV_per_atom": 0.3, "unenhanced_sommerfeld_coefficient_mJ_per_K2_per_mol_of_atoms": 0.72, "density_g_per_cm3": 4.47, "volume_Å3_per_atom": 34.21, "magnetic_order": "none", "dimensions_of_bonding": 3, "is_polar": false, "nearest_neighbours_Å": {"Zn–Si": 2.62, "Ba–Zn": 3.4}, "neighbours": {"Ba1": "3 Zn (1 at 3.42 and 2 at 3.44 Å), 4 Si (2 at 3.43, 1 at 3.54 and 1 at 3.85 Å) and 8 Ba at 4.29 to 4.45 Å", "Ba2": "4 Zn (1 at 3.40, 2 at 3.45 and 1 at 4.17 Å), 3 Si (2 at 3.43 and 1 at 3.49 Å) and 8 Ba at 4.23 to 4.45 Å", "Zn": "2 Si at 2.62 Å (116° apart) and 7 Ba (6 at 3.40 to 3.45 and 1 at 4.17 Å)", "Si": "2 Zn at 2.62 Å (116° apart) and 7 Ba at 3.43 to 3.85 Å"}, "lowest_mixture_of_other_formulas": [{"formula": "Ba2Si", "space_group": "Pnma", "share_of_atoms": 0.625, "formation_energy_eV_per_atom": -0.448, "structure_is_from": "the Materials Project"}, {"formula": "BaZn5", "space_group": "Cmcm", "share_of_atoms": 0.25, "formation_energy_eV_per_atom": -0.26, "structure_is_from": "the Materials Project"}, {"formula": "BaZnSi", "space_group": "P6_3/mmc", "share_of_atoms": 0.125, "formation_energy_eV_per_atom": -0.468, "structure_is_from": "the Materials Project"}], "energy_above_that_mixture_meV_per_atom": 60}, "notes_on_the_results": {"notes": ["Another structure of this formula, one from Alexandria in space group Amm2, lies 1 meV per atom below the crystal, which counts as a tie, and has nearly the same volume.", "No moments survive from a start with parallel spins."]}, "run_times": {"relaxation_and_ground_state": ["The learned potential PET-MAD, first guess at the structure, which DFT may not use (8 atoms): 13 s on 4 vCPUs (AMD EPYC).", "r²SCAN single point, 3 runs (8 atoms): from 17 s (120 k-points, spin-polarised, light settings) to 50 s (36 k-points, spin-polarised) on 4 vCPUs (Intel Xeon), summing to 90 s.", "r²SCAN single point (8 atoms, 324 k-points): 10 s on 16 vCPUs (AMD EPYC).", "r²SCAN relaxation (8 atoms, 150 k-points, 6 steps): 16 s on 16 vCPUs (AMD EPYC).", "r²SCAN single point with band energies (8 atoms, 168 k-points, bands at 252 k-points): 16 s on 16 vCPUs (AMD EPYC).", "Together these used 18 vCPU-minutes."]}}